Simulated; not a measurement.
{"formula": "Sc2Ir3Ge", "space_group": "R-3m", "property": "plasma frequency and Fermi velocity", "method": {"name": "r²SCAN", "program": "The DFT code and BoltzTraP2 26.3.1", "known_error": "In our tests on 28 metals, its plasma frequencies missed the measured ones by 13% in the median and were mostly too high, most of all in the magnets Fe and FeSn, at 1.7 and 2.6 times the measured."}, "notes": ["BoltzTraP2 interpolated the bands from 595 irreducible k-points. The sums over the Fermi surface are at 300 K, without spin–orbit coupling. The plasma frequency is Drude's, unscreened. All electrons are taken to have one mean free path λ, which isn't calculated. Correlations that make electrons heavier are left out."], "values": {"plasma_frequency_eV": 4.04, "rms_fermi_velocity_1e5_m_per_s": 4.05, "resistivity_times_mean_free_path_1e-16_ohm_m2": 13.1, "lowest_plasma_frequency_eV": 3.25, "highest_plasma_frequency_eV": 5.28, "resistivity_times_mean_free_path_along_best_axis_1e-16_ohm_m2": 8.21, "resistivity_times_mean_free_path_along_worst_axis_1e-16_ohm_m2": 18.7}, "structure": {"cell": {"a": 5.411, "c": 11.639}, "sites": [["Sc", "6c", 0, 0, 0.3734], ["Ir", "9d", 0.5, 0, 0.5], ["Ge", "3a", 0, 0, 0]], "relaxed_in": "r²SCAN", "starting_structure": "a calculated one from the Alexandria database"}, "ground_state": {"method": "r²SCAN", "program": "dft", "energy_above_hull_meV_per_atom": 78, "magnetic_order": "none"}, "notes_on_the_results": {"notes": ["The plasma frequency is 3.25 eV in the ab plane and 5.28 along c, with a root mean square of 4.04. On their own k-mesh, these sums have 0.62 states per eV and atom at the Fermi level.", "The resistivity times λ is 18.7 × 10⁻¹⁶ Ω m² in the ab plane and 8.21 along c, with a harmonic mean of 13.1."]}, "run_times": {"this_property": ["r²SCAN single point with band energies, 4 runs (6 atoms, 8×8×8 k-mesh): from 12 s (bands at 88 k-points) to 25 s (bands at 320 k-points) on 4 vCPUs (AMD EPYC), summing to 78 s.", "r²SCAN single point with band energies (6 atoms, 8×8×8 k-mesh, bands at 595 k-points): 12 s on 16 vCPUs (AMD EPYC).", "BoltzTraP2, band interpolation and Boltzmann transport, 3 runs (6 atoms, 5 bands): from 4 s (88 irreducible k-points) to 6 s (595 irreducible k-points) on 4 vCPUs (AMD EPYC), summing to 15 s.", "Together these used 9.4 vCPU-minutes."]}}